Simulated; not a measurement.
{"formula": "Zn2TeS", "space_group": "P-4m2", "property": "second-order optical susceptibility", "method": {"name": "r²SCAN perturbation theory to third order, for the electrons at low frequency with the ions held", "program": "The DFT code, with our own scripts for the figures over directions", "known_error": "In our tests on CdTe, ZnGeP₂, GaAs and ZnO, whose gaps in r²SCAN are under 1.5 eV, the largest entries were 1.2, 1.2, 1.35 and 3.2 times those measured with infrared light (ZnO's by Zu et al., arXiv:2304.14532), and a smaller entry was far rougher."}, "notes": ["The response has local fields but no excitons, and keeps r²SCAN's own gap, which is about 1.4 eV on its k-mesh, though a mesh can miss the band edges.", "d is half of χ⁽²⁾, in Voigt's notation with x, y and z along a, b and c. Symmetry, and Kleinman's at low frequency, gives the entries that aren't listed, and all change sign in the inverted crystal.", "A powder's d is Kurtz and Perry's root mean square over orientations, which ignores phase matching. The largest d is a size, without its sign.", "A direction in square brackets is a lattice vector's.", "The values leave out spin–orbit coupling.", "The remaining notes are on the crystal's structure and ground state.", "The gap in r²SCAN is typically 20 to 30% too narrow, by our tests.", "With spin–orbit coupling a gap in r²SCAN is usually too narrow, so it needn't be nearer the real one than the gap without."], "structure": {"cell": {"a": 4.081, "c": 5.728}, "sites": [["Zn", "2g", 0, 0.5, 0.2813], ["Te", "1a", 0, 0, 0], ["S", "1c", 0.5, 0.5, 0.5]], "relaxed_in": "r²SCAN", "starting_structure": "a calculated one from the Open Quantum Materials Database"}, "values": {"powder_d_pm_per_V": 19.5, "largest_d_with_pump_and_harmonic_polarised_alike_pm_per_V": 26.7, "light_polarised_for_that_d": "along [201]", "d_pm_per_V": {"d31": 23.1}, "refractive_indices_for_light_polarised": {"across c": 2.595, "along c": 2.591}, "miller_ratio_pm_per_V": 0.104}, "ground_state": {"method": "r²SCAN", "program": "dft", "energy_above_hull_meV_per_atom": 68, "magnetic_order": "none"}, "notes_on_the_results": {"notes": ["Miller's ratio is the powder's d over the cube of the mean linear susceptibility. The run bounds its own numerical error at 0.01 pm/V in an entry of d."]}, "run_times": {"this_property": ["r²SCAN DFPT Raman tensors and χ⁽²⁾ with their ground state (4 atoms, 144 k-points, 1,152-point k-mesh for the density and further k-points of its own for the field's response): 1.8 min on 16 vCPUs (AMD EPYC)."]}}